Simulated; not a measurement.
{"formula": "Sc6PS3", "space_group": "P2_1/m", "property": "plasma frequency and Fermi velocity", "method": {"name": "r²SCAN", "program": "The DFT code and BoltzTraP2 26.3.1", "known_error": "In our tests on 28 metals, its plasma frequencies missed the measured ones by 13% in the median and were mostly too high, most of all in the magnets Fe and FeSn, at 1.7 and 2.6 times the measured."}, "notes": ["BoltzTraP2 interpolated the bands from 1110 irreducible k-points. The sums over the Fermi surface are at 300 K, without spin–orbit coupling. The plasma frequency is Drude's, unscreened. All electrons are taken to have one mean free path λ, which isn't calculated. Correlations that make electrons heavier are left out."], "values": {"plasma_frequency_eV": 1.61, "rms_fermi_velocity_1e5_m_per_s": 1.83, "resistivity_times_mean_free_path_1e-16_ohm_m2": 37.0, "lowest_plasma_frequency_eV": 1.49, "highest_plasma_frequency_eV": 1.75, "resistivity_times_mean_free_path_along_best_axis_1e-16_ohm_m2": 34.3, "resistivity_times_mean_free_path_along_worst_axis_1e-16_ohm_m2": 43.7}, "structure": {"cell": {"a": 10.624, "b": 3.623, "c": 10.985, "beta": 114.12}, "sites": [["Sc", "2e", 0.0382, 0.25, 0.4046], ["Sc", "2e", 0.2517, 0.25, 0.7571], ["Sc", "2e", 0.4022, 0.25, 0.5676], ["Sc", "2e", 0.4383, 0.25, 0.1209], ["Sc", "2e", 0.7714, 0.25, 0.7183], ["Sc", "2e", 0.8972, 0.25, 0.0562], ["P", "2e", 0.7906, 0.25, 0.4387], ["S", "2e", 0.025, 0.25, 0.7724], ["S", "2e", 0.4129, 0.25, 0.3412], ["S", "2e", 0.6553, 0.25, 0.0611]], "relaxed_in": "r²SCAN", "starting_structure": "a calculated one from the Alexandria database"}, "ground_state": {"method": "r²SCAN", "program": "dft", "energy_above_hull_meV_per_atom": 46, "magnetic_order": "none"}, "notes_on_the_results": {"notes": ["The plasma frequency is 1.75 eV along b, 1.60 at 17° from a and 1.49 at 17° from the normal to the ab plane, with a root mean square of 1.61. On their own k-mesh, these sums have 0.57 states per eV and atom at the Fermi level.", "The resistivity times λ is 43.7 × 10⁻¹⁶ Ω m² at 7° from [101] and 34.3 across that direction, with a harmonic mean of 37.0."]}, "run_times": {"this_property": ["r²SCAN single point with band energies, 7 runs (20 atoms, 140 k-points): from 11 s (bands at 59 k-points) to 1.9 min (bands at 1,110 k-points) on 16 vCPUs, summing to 5.8 min.", "BoltzTraP2, band interpolation and Boltzmann transport, 4 runs (20 atoms, 9 bands): from 2 s (59 irreducible k-points) to 6 s (1,110 irreducible k-points) on 4 vCPUs (AMD EPYC), summing to 12 s.", "Together these used 93 vCPU-minutes."]}}